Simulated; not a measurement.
{"formula": "Ca3Be2(HPO4)2(PO4)2·4H2O", "space_group": "P-1", "property": "large polarons", "method": {"name": "r²SCAN, by Fröhlich's model and Feynman's solution of it, from the band masses, the Born charges and the vibrations at Γ", "program": "dft", "known_error": "In our tests on six simple semiconductors and halides, the electrons' coupling lay within 20% of the value that follows from measurements in five (listed by Devreese, arXiv:cond-mat/0004497) and was half of it in CuCl (whose measured phonon we took from memory), and holes, edges of d or f bands and compounds of Pb, Bi or Po weren't tested."}, "notes": ["Masses are in electron masses, at the polar phonons' energy from each band edge, and α is the Fröhlich coupling. The model leaves out short-range forces, which can trap a carrier whatever its α.", "Here k is in the reciprocal vectors of the cell that is given.", "The remaining notes are on the crystal's structure and ground state.", "The gap in r²SCAN is typically 20 to 30% too narrow, by our tests."], "caution": "Some of these results are doubtful; see the notes after them.", "structure": {"cell": {"a": 7.04, "b": 7.312, "c": 7.671, "alpha": 101.74, "beta": 94.8, "gamma": 96.66}, "sites": [["Ca", "1a", 0, 0, 0], ["Ca", "2i", 0.0237, 0.2901, 0.6087], ["Be", "2i", 0.4843, 0.7344, 0.4192], ["H", "2i", 0.1705, 0.6505, 0.0308], ["H", "2i", 0.2815, 0.8171, 0.1697], ["H", "2i", 0.2723, 0.3595, 0.9534], ["H", "2i", 0.3718, 0.4814, 0.8324], ["H", "2i", 0.5028, 0.8453, 0.8818], ["P", "2i", 0.2691, 0.3565, 0.3016], ["P", "2i", 0.3164, 0.956, 0.6989], ["O", "2i", 0.0715, 0.4148, 0.332], ["O", "2i", 0.1158, 0.0123, 0.7137], ["O", "2i", 0.1497, 0.7578, 0.1244], ["O", "2i", 0.248, 0.4466, 0.8747], ["O", "2i", 0.2676, 0.2164, 0.1215], ["O", "2i", 0.3063, 0.8056, 0.5247], ["O", "2i", 0.3185, 0.2563, 0.4569], ["O", "2i", 0.365, 0.8634, 0.8627], ["O", "2i", 0.4228, 0.5241, 0.302], ["O", "2i", 0.4739, 0.122, 0.7143]], "relaxed_in": "r²SCAN", "starting_structure": "a measured one from the Crystallography Open Database"}, "values": {"electron_frohlich_coupling": 3.24, "electron_polaron_binding_meV": 191, "electron_polaron_mass_m_e": 1.0, "hole_frohlich_coupling": 19.0, "hole_polaron_binding_meV": null, "hole_polaron_mass_m_e": null, "mean_longitudinal_polar_phonon_meV": 56}, "ground_state": {"method": "r²SCAN", "program": "dft", "energy_above_hull_meV_per_atom": 0, "magnetic_order": "none"}, "notes_on_the_results": {"notes": ["ε∞ is 2.52 and ε₀ is 7.25, and 1/ε∞ − 1/ε₀, as a mean over directions, is 0.256. The longitudinal polar modes that screen most lie between 19 and 145 meV. One mean stands for them only roughly.", "Electrons, at Γ: the conductivity mass is 0.51, and α uses ⟨√m⟩² = 0.51. Summed over the polar modes, α is 3.24, and with a mean phonon of 57 meV the length √(ħ/2mω) is 11.5 Å. The polaron is bound by 191 meV, and its mass is 1.0.", "Holes, at a point near k = (−0.28, 0.08, 0.5): the conductivity mass is 15, and α uses ⟨√m⟩² = 17. Summed over the polar modes, α is 18.95, and with a mean phonon of 55 meV the length √(ħ/2mω) is 2.0 Å. The polaron is bound by 2270 meV, and its mass is 43000. By direction and band, the masses run from about 9.7 to 42 or more, so one mass stands for them only roughly. The polaron's binding and mass count as no value, since so strongly coupled a carrier may well trap itself and hop, which a large polaron's model doesn't describe."]}, "run_times": {"this_property": ["r²SCAN DFPT Γ-point phonons, permittivity and Born charges with their ground state (39 atoms, 36 k-points, further k-points of its own for the field's response): 3.2 min on 16 vCPUs (Intel Xeon).", "r²SCAN single point with band energies, 3 runs (39 atoms, 36 k-points): from 6 s (bands at 1 k-point) to 59 s (bands at 393 k-points) on 16 vCPUs, summing to 1.7 min.", "Together these used 78 vCPU-minutes."]}}